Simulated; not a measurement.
{"material": "amorphous SiO₂/largely crystalline HfO₂ with an oxide layer of 75% Ge and 25% Ba", "family": "dipole layers between amorphous silica and largely crystalline hafnia", "design": {"dopant": "Ba", "codopant": "Ge", "share": 75}, "added_cations_1e14_per_cm2": {"Ba": 1.81, "Ge": 5.44}, "method": "Learned potentials made this structure. NEP89 quenched the two films, and PET-MAD relaxed them, and then, with every mass set to 25 u, melted the middle of the stack at 5000 K, held it at 3200 K for 4.5 ps, cooled it to 1400 K in 9 ps and then to 100 K, and relaxed it. r²SCAN at 500 eV (PAW, Γ point, dipole correction) then relaxed it for up to 12 steps, towards 0.12 eV/Å. Atoms tagged 0 stayed where the potentials put them, and those tagged 2 moved as one body. The undoped stacks' and crystalline oxides' values were calculated beforehand in the DFT code, with the same PAW files. A threshold shift is the vacuum step of a blank, which is the same stack with a layer of HfO₂, less this stack's.", "check_against_measurements": "This method missed its check: for six elements, differences between mean shifts were 0.32 V off, where 0.25 was allowed and predicting no change gives 0.44. That supports a large change's direction, and not its size. The other quantities are unchecked. No measured shift was compared for Ba. No measured shift was compared for Ge.", "limits": "There is no silicon channel, gate metal or fixed charge, and the layer was put at the interface by hand. The potentials have no explicit long-range electrostatics. PET-MAD's energies favour large dipoles more than r²SCAN's do, so it probably exaggerates differences between layers. The slab's free faces can set its gap. The melt's height is fixed by an assumed volume for each oxide, which the added thickness mostly repeats.", "note": "This is one small glass. Its step scatters from glass to glass by 0.6 to 1.2 V, depending on the layer, so only the mean of many is a prediction. A state's shares are as the DFT code divides it among the atoms, and another division would give other shares.", "zero_of_the_shifts": "The blank only adds HfO₂ to HfO₂, which should shift nothing, yet its vacuum step lies 0.26 ± 0.05 V from that of the stack with no layer, for an unknown cause. So the zero of these shifts is unsure by about that much, and those from the blank were mostly more negative than the measured ones.", "threshold_shift_of_all_cells_V": {"mean": -0.513, "standard_error": 0.077, "cells": 126, "mean_from_the_stack_with_no_layer": -0.243}, "r2SCAN": {"vacuum_step_hafnia_less_silica_eV": -0.867, "slab_gap_eV": 3.834, "highest_filled_state_shares": {"Si": 0.0, "O": 0.95, "Hf": 0.03, "Ge": 0.02, "Ba": 0.01}, "lowest_empty_state_shares": {"Si": 0.03, "O": 0.61, "Hf": 0.1, "Ge": 0.24, "Ba": 0.03}, "threshold_shift_V": -0.529, "largest_force_left_eV_per_angstrom": 0.12, "dopants": {"Ba": {"effective_coordination_number": 4.45, "oxygen_bond_angstrom": 2.666, "share_of_its_oxygens_on_Si": 0.1, "share_of_its_oxygens_on_Hf": 0.8}, "Ge": {"effective_coordination_number": 4.19, "oxygen_bond_angstrom": 1.784, "share_of_its_oxygens_on_Si": 0.05, "share_of_its_oxygens_on_Hf": 0.77}}, "Si_O_Si_bridges": 47, "oxygens_on_one_Si": 2, "O_O_bonds": 0}, "structure_from_the_learned_potentials": {"cell_angstrom": [10.5, 10.5, 29.0], "elements": "Si O O Si O O O O O O O O O O Si O O O O Si O Si O Si O O O Si O O Si O Si Si O O O O O Si O O Si Si Si Si Si O O O O O O Si Si O O O Si Si Si Si O O O O O O Si Si O O O O Hf O O Hf Hf O O Hf O O O O O Hf Hf O O Hf Hf O O Hf O O O O O Hf O O O Hf Hf Hf O O Hf O O O Hf O O O O O O O O Hf O Hf Hf Hf Hf O O O O O O O O Hf Hf Hf Hf O O O Ge Ge O O Ba O O O O Ge Ge O O O O O Ge O O Ba Ge O", "tags": "1001111100110100100000001010110110011001000101000001100100111100111110012212212222211111122211212111212122211212122211221122112121112212122211111111111111111111111111", "positions_angstrom": [[5.466, 5.157, 9.736], [6.033, 1.217, 6.162], [3.886, 8.082, 8.478], [3.174, 4.359, 11.551], [1.384, 0.979, 11.868], [0.33, 6.618, 11.702], [10.292, 0.563, 9.616], [6.808, 4.368, 10.172], [4.447, 2.524, 7.889], [1.002, 2.716, 5.125], [5.424, 6.134, 16.383], [7.615, 2.164, 11.104], [8.086, 0.843, 7.848], [1.593, 7.809, 9.68], [3.244, 1.565, 8.418], [6.092, 9.52, 7.694], [1.557, 4.384, 11.397], [9.304, 9.105, 7.897], [6.905, 5.936, 5.89], [1.547, 9.244, 5.729], [5.449, 5.414, 8.141], [9.769, 4.477, 8.358], [0.288, 3.91, 7.258], [2.596, 6.413, 5.852], [6.531, 0.022, 12.218], [10.462, 9.365, 5.45], [8.026, 10.135, 10.143], [6.982, 0.121, 6.864], [4.067, 4.431, 10.186], [3.377, 2.862, 12.202], [2.14, 1.703, 5.74], [6.244, 8.061, 18.109], [5.09, 6.687, 12.231], [4.805, 9.402, 8.665], [7.857, 9.764, 5.796], [8.95, 3.305, 9.111], [2.47, 8.309, 12.12], [8.753, 5.523, 7.668], [1.642, 5.239, 5.254], [2.897, 1.5, 11.455], [5.622, 3.816, 5.989], [9.032, 7.354, 5.833], [8.516, 5.862, 6.104], [7.823, 0.599, 11.441], [4.952, 2.414, 6.338], [0.077, 0.244, 11.211], [9.152, 8.893, 6.261], [4.192, 6.049, 5.832], [2.104, 0.169, 5.188], [2.278, 7.878, 5.147], [9.487, 4.816, 5.242], [2.754, 1.885, 9.894], [0.141, 9.158, 11.371], [5.515, 5.344, 6.505], [2.284, 7.912, 8.229], [5.423, 9.439, 10.12], [2.138, 6.531, 7.407], [2.01, 1.713, 7.376], [8.978, 10.405, 8.846], [1.17, 7.936, 11.241], [0.168, 5.147, 11.046], [8.155, 3.558, 10.505], [3.814, 0.082, 8.256], [1.738, 9.137, 7.332], [0.113, 5.307, 9.448], [9.298, 0.625, 12.189], [5.544, 6.484, 10.687], [3.944, 0.303, 11.646], [5.193, 9.762, 11.664], [0.465, 4.179, 5.668], [3.65, 2.209, 5.39], [3.863, 10.258, 14.146], [7.281, 10.079, 23.808], [2.033, 3.068, 23.826], [7.237, 8.485, 19.752], [2.033, 10.072, 23.814], [4.477, 6.565, 23.875], [2.409, 8.302, 19.644], [5.906, 3.068, 22.334], [9.721, 3.072, 23.872], [7.281, 3.075, 23.802], [0.66, 10.073, 22.342], [9.722, 6.575, 23.866], [1.152, 4.472, 18.137], [9.646, 9.529, 16.579], [3.717, 4.538, 18.095], [0.941, 3.12, 20.266], [1.76, 7.734, 16.329], [9.982, 3.216, 17.867], [2.033, 6.575, 23.824], [4.477, 3.063, 23.87], [0.663, 3.074, 22.351], [2.309, 4.755, 19.761], [8.526, 2.856, 19.426], [10.046, 4.823, 22.056], [2.387, 3.806, 16.516], [2.069, 8.32, 21.862], [0.958, 10.086, 20.221], [2.088, 9.898, 16.503], [6.369, 1.288, 15.193], [7.318, 8.322, 21.857], [4.965, 6.561, 18.283], [10.044, 8.324, 22.05], [3.498, 6.506, 19.943], [2.072, 4.825, 21.869], [8.576, 8.323, 23.439], [3.325, 1.315, 23.447], [7.25, 1.198, 19.681], [2.386, 5.746, 15.904], [7.319, 4.83, 21.853], [1.915, 1.407, 19.69], [4.476, 10.065, 23.872], [6.441, 6.564, 20.202], [9.722, 10.073, 23.865], [8.572, 1.323, 23.436], [7.316, 1.324, 21.85], [3.229, 10.183, 19.146], [6.108, 4.704, 18.479], [10.045, 1.326, 22.052], [4.789, 1.316, 22.051], [8.578, 10.156, 19.947], [6.035, 10.104, 20.222], [4.795, 4.819, 22.059], [3.325, 8.315, 23.448], [7.821, 0.557, 17.797], [7.571, 4.644, 19.796], [8.573, 4.823, 23.439], [9.946, 9.909, 18.439], [5.907, 10.069, 22.34], [0.239, 1.345, 18.38], [8.991, 7.874, 18.899], [0.844, 6.468, 20.014], [2.069, 1.328, 21.862], [4.793, 8.317, 22.057], [3.514, 2.969, 19.972], [7.282, 6.574, 23.818], [3.867, 3.762, 15.201], [0.663, 6.574, 22.348], [5.912, 6.569, 22.345], [3.328, 4.816, 23.452], [4.298, 5.68, 14.903], [3.291, 7.715, 17.788], [4.957, 8.324, 12.385], [4.91, 10.261, 16.815], [5.418, 10.22, 15.127], [4.902, 3.338, 18.85], [3.684, 5.673, 12.428], [5.823, 2.039, 18.027], [0.145, 0.594, 14.996], [8.377, 2.921, 16.57], [9.166, 5.201, 18.66], [0.624, 2.959, 16.136], [0.022, 6.652, 16.783], [10.254, 6.671, 18.525], [7.094, 1.744, 16.71], [3.546, 7.623, 14.837], [0.913, 8.349, 18.322], [1.227, 8.684, 14.491], [5.843, 6.124, 13.517], [6.122, 3.04, 20.279], [3.342, 0.142, 17.404], [2.897, 1.855, 17.701], [6.509, 9.011, 14.741], [7.861, 7.484, 15.966], [2.844, 8.808, 13.796], [9.278, 4.341, 11.456]]}, "structure_after_r2SCAN": {"cell_angstrom": [10.5, 10.5, 29.0], "elements": "Si O O Si O O O O O O O O O O Si O O O O Si O Si O Si O O O Si O O Si O Si Si O O O O O Si O O Si Si Si Si Si O O O O O O Si Si O O O Si Si Si Si O O O O O O Si Si O O O O Hf O O Hf Hf O O Hf O O O O O Hf Hf O O Hf Hf O O Hf O O O O O Hf O O O Hf Hf Hf O O Hf O O O Hf O O O O O O O O Hf O Hf Hf Hf Hf O O O O O O O O Hf Hf Hf Hf O O O Ge Ge O O Ba O O O O Ge Ge O O O O O Ge O O Ba Ge O", "tags": "1001111100110100100000001010110110011001000101000001100100111100111110012212212222211111122211212111212122211212122211221122112121112212122211111111111111111111111111", "positions_angstrom": [[5.404, 5.14, 9.748], [6.033, 1.217, 6.162], [3.886, 8.082, 8.478], [3.068, 4.32, 11.495], [1.35, 0.939, 11.848], [0.273, 6.59, 11.682], [10.257, 0.576, 9.618], [6.742, 4.328, 10.149], [4.447, 2.524, 7.889], [1.002, 2.716, 5.125], [4.974, 5.867, 16.492], [7.565, 2.128, 11.056], [8.086, 0.843, 7.848], [1.599, 7.814, 9.689], [3.244, 1.565, 8.418], [6.092, 9.52, 7.694], [1.451, 4.294, 11.362], [9.304, 9.105, 7.897], [6.905, 5.936, 5.89], [1.547, 9.244, 5.729], [5.449, 5.414, 8.141], [9.769, 4.477, 8.358], [0.288, 3.91, 7.258], [2.596, 6.413, 5.852], [6.516, -0.043, 12.226], [10.462, 9.365, 5.45], [7.99, 10.107, 10.119], [6.982, 0.121, 6.864], [3.985, 4.409, 10.139], [3.327, 2.852, 12.181], [2.14, 1.703, 5.74], [5.821, 7.768, 18.238], [4.916, 6.636, 12.303], [4.805, 9.402, 8.665], [7.857, 9.764, 5.796], [8.924, 3.31, 9.092], [2.32, 8.314, 12.198], [8.753, 5.523, 7.668], [1.642, 5.239, 5.254], [2.873, 1.458, 11.478], [5.622, 3.816, 5.989], [9.032, 7.354, 5.833], [8.516, 5.862, 6.104], [7.773, 0.566, 11.419], [4.952, 2.414, 6.338], [0.031, 0.232, 11.209], [9.152, 8.893, 6.261], [4.192, 6.049, 5.832], [2.104, 0.169, 5.188], [2.278, 7.878, 5.147], [9.487, 4.816, 5.242], [2.764, 1.832, 9.905], [0.047, 9.137, 11.313], [5.515, 5.344, 6.505], [2.284, 7.912, 8.229], [5.375, 9.438, 10.139], [2.138, 6.531, 7.407], [2.01, 1.713, 7.376], [8.963, 10.398, 8.848], [1.092, 7.922, 11.231], [0.098, 5.12, 11.038], [8.098, 3.536, 10.476], [3.814, 0.082, 8.256], [1.738, 9.137, 7.332], [0.092, 5.312, 9.444], [9.245, 0.609, 12.176], [5.466, 6.407, 10.778], [3.936, 0.291, 11.738], [5.149, 9.708, 11.698], [0.465, 4.179, 5.668], [3.65, 2.209, 5.39], [3.45, 10.156, 14.262], [6.852, 9.781, 23.944], [1.604, 2.77, 23.961], [6.809, 8.199, 19.888], [1.604, 9.774, 23.949], [4.048, 6.267, 24.01], [1.963, 8.024, 19.766], [5.477, 2.77, 22.47], [9.292, 2.774, 24.007], [6.852, 2.777, 23.937], [0.232, 9.775, 22.477], [9.293, 6.277, 24.001], [0.718, 4.263, 18.267], [9.254, 9.255, 16.692], [3.272, 4.269, 18.219], [0.499, 2.842, 20.378], [1.292, 7.52, 16.442], [9.575, 2.962, 18.037], [1.604, 6.277, 23.96], [4.048, 2.765, 24.005], [0.234, 2.776, 22.486], [1.873, 4.492, 19.897], [8.078, 2.577, 19.558], [9.617, 4.525, 22.192], [1.96, 3.636, 16.609], [1.64, 8.022, 21.997], [0.533, 9.792, 20.341], [1.651, 9.656, 16.639], [5.843, 1.233, 15.356], [6.888, 8.024, 21.992], [4.52, 6.293, 18.394], [9.615, 8.026, 22.186], [3.075, 6.232, 20.072], [1.643, 4.527, 22.004], [8.146, 8.025, 23.574], [2.896, 1.017, 23.582], [6.802, 0.92, 19.794], [1.985, 5.581, 15.979], [6.89, 4.532, 21.988], [1.482, 1.128, 19.815], [4.047, 9.767, 24.008], [6.021, 6.272, 20.336], [9.293, 9.775, 24.0], [8.143, 1.025, 23.571], [6.887, 1.026, 21.986], [2.795, 9.908, 19.255], [5.657, 4.43, 18.608], [9.616, 1.028, 22.187], [4.36, 1.018, 22.186], [8.132, 9.884, 20.043], [5.605, 9.808, 20.353], [4.366, 4.521, 22.195], [2.896, 8.017, 23.583], [7.374, 0.312, 17.89], [7.12, 4.371, 19.934], [8.144, 4.525, 23.574], [9.521, 9.632, 18.562], [5.478, 9.771, 22.475], [-0.19, 1.068, 18.513], [8.569, 7.612, 19.023], [0.414, 6.208, 20.143], [1.64, 1.03, 21.998], [4.364, 8.019, 22.192], [3.078, 2.706, 20.117], [6.854, 6.276, 23.954], [3.377, 3.597, 15.224], [0.234, 6.276, 22.483], [5.483, 6.271, 22.48], [2.899, 4.518, 23.588], [3.898, 5.509, 14.959], [2.835, 7.436, 17.907], [4.862, 8.278, 12.401], [4.475, 9.994, 16.922], [4.994, 10.125, 15.24], [4.459, 3.072, 18.994], [3.478, 5.662, 12.359], [5.371, 1.772, 18.174], [-0.28, 0.387, 15.153], [7.963, 2.71, 16.747], [8.733, 4.935, 18.828], [0.209, 2.734, 16.287], [-0.42, 6.394, 16.893], [9.817, 6.39, 18.641], [6.66, 1.561, 16.86], [3.223, 7.464, 14.895], [0.48, 8.068, 18.434], [0.852, 8.477, 14.556], [5.534, 6.026, 13.645], [5.682, 2.763, 20.414], [2.919, -0.097, 17.526], [2.46, 1.605, 17.831], [6.168, 9.006, 14.825], [7.384, 7.307, 16.035], [2.487, 8.688, 13.932], [9.198, 4.336, 11.434]]}, "run_times": ["melt and quench of 2 cells with the learned potential PET-MAD, 64 runs (166 atoms): 2,185 to 6,612 s each on 4 vCPUs (AMD EPYC, Intel Xeon).", "r²SCAN relaxation, 128 runs (166 atoms): 106 to 1,053 s each on 16 vCPUs (AMD EPYC, Intel Xeon).", "HSE06 single point, 4 runs (166 atoms): 388 to 528 s each on 16 vCPUs (AMD EPYC)."]}